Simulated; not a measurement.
{"material": "amorphous Si₀.₆Er₀.₄O₁.₈ on monolayer MoS₂", "family": "amorphous insulators on monolayer channels", "design": {"channel": "MoS2", "host": "Si", "guest": "Er", "share": 0.4, "nitrogen": 0}, "what": "one cell of amorphous Si₀.₆Er₀.₄O₁.₈", "formula": "Er16O72Si24", "method": "Quenched from the melt with the learned potential PET-MAD, which also gave the vibrations, and relaxed with its cell in r²SCAN (our DFT code). The gap with vibrations is from one snapshot, so its difference from the gap at rest is noisy. A gap is at Γ. It passes over one filled level for every 20 anions, and up to as many empty ones that are spread over fewer than ten atoms. The optical permittivity is from r²SCAN in VASP.", "check_against_measurements": {"summary": "This method failed its check, against 20 barriers for holes by photoemission on MoS₂ and WS₂ of one or more layers. A change of insulator was 1.31 eV off (root mean square), where 0.5 was allowed and predicting no change gives 1.28. The values were 1.0 eV off, and the worst, one each of TiO₂ and ZnO, 2.5 eV. Three changes of channel on silica were 0.95 eV off, against 0.57. Six conduction edges by internal photoemission were from 0.4 eV too low to 1.4 eV too high. These figures are from before hydrogen was tethered to the anions in the melt. The channel's gap, which the barrier for electrons subtracts, is unchecked, as are the density, the permittivity and the bonds.", "properties": {}}, "known_limit": "Where our DFT code holds a lanthanide's 4f shell in the core, it uses pslibrary's PAW files with an added f projector. That projector was set by agreement with VASP, so a repeat in VASP isn't wholly independent.", "caveats": ["The learned potential treated Er as Y. DFT has Er with its 4f shell in the core, so the edges leave out any 4f levels.", "By our own rule, a cell is partly crystallised if its cations' strongest Bragg peak is over half a perfect crystal's. Glassy ones have 0.15 to 0.4 of it, and some lie between.", "The hybrid's gaps of these glasses can miss those of real films by about 2 eV either way. Silica's is 9.9 eV against a measured 8.9 (Afanas'ev and Stesmans, 2000)."], "quench_ps": 13.8, "partly_crystallised": false, "density_g_cm3": 4.904, "optical_permittivity_zz": 2.764, "gap_ev": {"r2scan": 4.818, "hse06": 5.923, "dielectric_dependent_pbe0": 7.77, "dielectric_dependent_pbe0_with_vibrations": 7.559}, "cations": {"Er": {"anions_around": 6.312, "median_bond_angstrom": 2.274}, "Si": {"anions_around": 4.0, "median_bond_angstrom": 1.626}}, "largest_force_left_ev_angstrom": 0.056, "structure_from_learned_potential": {"lattice_angstrom": [[11.611, 0.0, 0.0], [0.0, 11.611, 0.0], [0.0, 0.0, 11.611]], "sites_fractional": [["O", 0.8184, 0.2907, 0.6353], ["O", 0.2297, 0.9056, 0.9045], ["O", 0.8019, 0.1083, 0.0433], ["Si", 0.0242, 0.5033, 0.2837], ["Er", 0.5717, 0.7409, 0.7927], ["O", 0.7812, 0.0118, 0.8264], ["O", 0.4704, 0.2425, 0.1775], ["Si", 0.1886, 0.7797, 0.3408], ["Er", 0.03, 0.7957, 0.6003], ["O", 0.3502, 0.0793, 0.1006], ["Er", 0.6815, 0.1683, 0.9049], ["O", 0.3516, 0.6588, 0.0544], ["O", 0.0862, 0.3972, 0.2195], ["Er", 0.8694, 0.1191, 0.5568], ["Er", 0.4104, 0.9729, 0.9083], ["Er", 0.436, 0.6652, 0.4637], ["Si", 0.97, 0.9207, 0.3286], ["O", 0.2968, 0.8411, 0.4122], ["Si", 0.2799, 0.9652, 0.4845], ["O", 0.9755, 0.3512, 0.8739], ["O", 0.9132, 0.2571, 0.1733], ["O", 0.8739, 0.689, 0.6217], ["Si", 0.3957, 0.3955, 0.9092], ["Si", 0.4172, 0.1934, 0.0576], ["O", 0.2475, 0.2581, 0.6203], ["O", 0.1149, 0.1741, 0.2378], ["O", 0.1005, 0.2599, 0.0382], ["Er", 0.8835, 0.411, 0.498], ["O", 0.1202, 0.7124, 0.4436], ["O", 0.3998, 0.6922, 0.8332], ["O", 0.1797, 0.6752, 0.9023], ["O", 0.6313, 0.6707, 0.9702], ["O", 0.0474, 0.3825, 0.6219], ["O", 0.5879, 0.7886, 0.4052], ["O", 0.9438, 0.5994, 0.8246], ["Si", 0.1068, 0.1332, 0.3679], ["Si", 0.8406, 0.6608, 0.7579], ["O", 0.9135, 0.9536, 0.6535], ["O", 0.3087, 0.1052, 0.7815], ["O", 0.4067, 0.0162, 0.4993], ["O", 0.5058, 0.1429, 0.9588], ["Er", 0.4197, 0.0958, 0.2899], ["O", 0.8202, 0.5626, 0.1005], ["O", 0.0341, 0.8242, 0.0049], ["O", 0.8036, 0.2577, 0.4207], ["O", 0.4922, 0.939, 0.2623], ["Si", 0.0575, 0.2465, 0.9061], ["Si", 0.0501, 0.275, 0.1642], ["O", 0.2288, 0.0653, 0.3916], ["O", 0.9927, 0.0518, 0.3904], ["Si", 0.5456, 0.8143, 0.2732], ["O", 0.0683, 0.8387, 0.7808], ["O", 0.2918, 0.4946, 0.8963], ["O", 0.5231, 0.4998, 0.4471], ["O", 0.6335, 0.7892, 0.1714], ["Er", 0.7594, 0.7363, 0.4699], ["Er", 0.6983, 0.4863, 0.9547], ["O", 0.8213, 0.7955, 0.8047], ["Er", 0.9018, 0.97, 0.9819], ["O", 0.026, 0.1098, 0.8891], ["O", 0.452, 0.7061, 0.2644], ["Si", 0.2895, 0.2397, 0.7548], ["O", 0.2836, 0.5647, 0.487], ["O", 0.7866, 0.8308, 0.026], ["O", 0.9163, 0.8473, 0.4343], ["O", 0.5145, 0.451, 0.9422], ["O", 0.0461, 0.1505, 0.641], ["O", 0.1069, 0.6086, 0.6315], ["O", 0.1035, 0.8796, 0.3003], ["O", 0.1721, 0.2807, 0.8243], ["Si", 0.1101, 0.2632, 0.5906], ["Si", 0.6126, 0.5148, 0.5548], ["Si", 0.3534, 0.6334, 0.1908], ["Si", 0.6521, 0.7932, 0.0327], ["O", 0.2409, 0.6991, 0.2445], ["O", 0.8874, 0.4655, 0.3035], ["Er", 0.5623, 0.0177, 0.6095], ["Si", 0.1503, 0.5834, 0.5026], ["O", 0.0898, 0.2454, 0.4498], ["Er", 0.1356, 0.0191, 0.7567], ["O", 0.5656, 0.8771, 0.9621], ["Er", 0.0812, 0.4866, 0.7904], ["O", 0.7155, 0.3049, 0.0546], ["O", 0.3471, 0.2999, 0.9995], ["O", 0.0348, 0.6231, 0.2232], ["Er", 0.513, 0.3954, 0.2842], ["Si", 0.6912, 0.3032, 0.6937], ["O", 0.1863, 0.9393, 0.5827], ["Si", 0.3149, 0.6333, 0.9215], ["O", 0.7211, 0.5943, 0.7774], ["O", 0.6657, 0.4761, 0.241], ["O", 0.7427, 0.5362, 0.5057], ["O", 0.063, 0.5016, 0.4229], ["O", 0.559, 0.2233, 0.3863], ["O", 0.4884, 0.9178, 0.7447], ["O", 0.3719, 0.5039, 0.2273], ["Si", 0.7856, 0.2148, 0.133], ["O", 0.5638, 0.6386, 0.6068], ["O", 0.9076, 0.9167, 0.2077], ["O", 0.6993, 0.8823, 0.6384], ["Si", 0.6928, 0.1799, 0.3789], ["Si", 0.7838, 0.5431, 0.2345], ["Er", 0.9141, 0.7319, 0.1329], ["O", 0.6112, 0.3972, 0.6282], ["O", 0.7991, 0.6686, 0.2964], ["O", 0.7054, 0.0677, 0.4653], ["Si", 0.1292, 0.8076, 0.9042], ["O", 0.7058, 0.3376, 0.8267], ["O", 0.6361, 0.1724, 0.6976], ["O", 0.3926, 0.3274, 0.7837], ["O", 0.7166, 0.1602, 0.2418], ["Si", 0.8019, 0.9126, 0.7297]]}, "structure_after_r2scan": {"lattice_angstrom": [[11.752, -0.07, -0.044], [-0.07, 11.184, -0.095], [-0.044, -0.095, 11.601]], "sites_fractional": [["O", 0.8116, 0.2929, 0.6367], ["O", 0.2287, 0.9153, 0.9039], ["O", 0.7922, 0.093, 0.0317], ["Si", 0.0186, 0.5086, 0.2897], ["Er", 0.5741, 0.7308, 0.7884], ["O", 0.7698, 0.018, 0.808], ["O", 0.4823, 0.2383, 0.1746], ["Si", 0.1881, 0.7809, 0.3428], ["Er", 0.0299, 0.8005, 0.6017], ["O", 0.3356, 0.0851, 0.128], ["Er", 0.6627, 0.1565, 0.9059], ["O", 0.3473, 0.6642, 0.0604], ["O", 0.0791, 0.4012, 0.2206], ["Er", 0.8756, 0.124, 0.556], ["Er", 0.4135, 0.9509, 0.8787], ["Er", 0.4345, 0.6642, 0.4635], ["Si", 0.9718, 0.9185, 0.3366], ["O", 0.2976, 0.8462, 0.4114], ["Si", 0.2796, 0.9717, 0.4895], ["O", 0.0056, 0.3558, 0.8701], ["O", 0.9115, 0.2549, 0.1548], ["O", 0.8784, 0.6809, 0.621], ["Si", 0.3975, 0.3942, 0.9147], ["Si", 0.4097, 0.1851, 0.0643], ["O", 0.247, 0.2696, 0.6246], ["O", 0.1035, 0.1706, 0.2414], ["O", 0.1079, 0.2549, 0.0416], ["Er", 0.8796, 0.4202, 0.5051], ["O", 0.123, 0.718, 0.4494], ["O", 0.3983, 0.7204, 0.8486], ["O", 0.179, 0.6801, 0.9025], ["O", 0.6284, 0.6669, 0.9653], ["O", 0.0471, 0.3937, 0.6288], ["O", 0.5921, 0.7851, 0.4061], ["O", 0.9445, 0.6048, 0.8287], ["Si", 0.1062, 0.1384, 0.3732], ["Si", 0.8421, 0.6591, 0.7568], ["O", 0.9093, 0.9553, 0.6462], ["O", 0.3292, 0.0878, 0.7519], ["O", 0.406, 0.0248, 0.5034], ["O", 0.4869, 0.1242, 0.9604], ["Er", 0.4191, 0.1025, 0.2972], ["O", 0.8225, 0.5612, 0.0987], ["O", 0.0295, 0.8302, 0.004], ["O", 0.8117, 0.2611, 0.4204], ["O", 0.5048, 0.9502, 0.2752], ["Si", 0.0683, 0.2387, 0.9089], ["Si", 0.0469, 0.2728, 0.1624], ["O", 0.2282, 0.0746, 0.399], ["O", 0.9947, 0.0534, 0.4025], ["Si", 0.5483, 0.8173, 0.2757], ["O", 0.0627, 0.8499, 0.7836], ["O", 0.2993, 0.5001, 0.8931], ["O", 0.52, 0.4973, 0.4441], ["O", 0.6228, 0.7917, 0.1642], ["Er", 0.7624, 0.7379, 0.4688], ["Er", 0.6964, 0.4811, 0.959], ["O", 0.8225, 0.8015, 0.801], ["Er", 0.8924, 0.9625, 0.9485], ["O", 0.0166, 0.1036, 0.8877], ["O", 0.4476, 0.7115, 0.2691], ["Si", 0.3011, 0.2281, 0.7491], ["O", 0.2828, 0.5638, 0.4907], ["O", 0.7861, 0.8277, 0.026], ["O", 0.9231, 0.8399, 0.4412], ["O", 0.5165, 0.4505, 0.9477], ["O", 0.0477, 0.1542, 0.6403], ["O", 0.1136, 0.6202, 0.6374], ["O", 0.1036, 0.8827, 0.3016], ["O", 0.1871, 0.2297, 0.8313], ["Si", 0.1109, 0.2726, 0.5939], ["Si", 0.6059, 0.512, 0.5549], ["Si", 0.3522, 0.6315, 0.195], ["Si", 0.6516, 0.7951, 0.0278], ["O", 0.2385, 0.6896, 0.2514], ["O", 0.8832, 0.4696, 0.3092], ["Er", 0.5675, 0.0116, 0.5939], ["Si", 0.1518, 0.5863, 0.5078], ["O", 0.0925, 0.2577, 0.4527], ["Er", 0.1424, 0.0294, 0.7585], ["O", 0.5769, 0.8833, 0.9476], ["Er", 0.0857, 0.5053, 0.7932], ["O", 0.7088, 0.2954, 0.0515], ["O", 0.3468, 0.3, 0.0064], ["O", 0.0283, 0.6343, 0.2329], ["Er", 0.5192, 0.3942, 0.28], ["Si", 0.6858, 0.2983, 0.6955], ["O", 0.1866, 0.9409, 0.5863], ["Si", 0.3145, 0.6437, 0.9261], ["O", 0.7237, 0.5903, 0.7762], ["O", 0.6663, 0.4763, 0.2339], ["O", 0.734, 0.5382, 0.5064], ["O", 0.0582, 0.505, 0.4291], ["O", 0.5706, 0.2258, 0.3842], ["O", 0.5002, 0.9022, 0.7259], ["O", 0.3759, 0.4977, 0.2262], ["Si", 0.7845, 0.2035, 0.1248], ["O", 0.5506, 0.6339, 0.6127], ["O", 0.9014, 0.9145, 0.2215], ["O", 0.701, 0.8685, 0.6227], ["Si", 0.7014, 0.1785, 0.3764], ["Si", 0.784, 0.5454, 0.2321], ["Er", 0.913, 0.7406, 0.134], ["O", 0.6053, 0.3934, 0.6304], ["O", 0.7945, 0.677, 0.2925], ["O", 0.7137, 0.0653, 0.4656], ["Si", 0.1253, 0.8171, 0.9057], ["O", 0.7012, 0.3299, 0.8305], ["O", 0.6243, 0.166, 0.6962], ["O", 0.3972, 0.3224, 0.7894], ["O", 0.7269, 0.1522, 0.2407], ["Si", 0.7967, 0.9129, 0.715]]}, "run_times": ["r²SCAN and HSE06 on the channel in our DFT code, 2 runs (3 to 12 atoms): 8 to 30 s each on 16 vCPUs (AMD EPYC, Intel Xeon).", "melt, quench and vibrations of the glass with PET-MAD, 6 runs (112 atoms): 2,034 to 2,403 s each on 4 vCPUs (AMD EPYC).", "r²SCAN relaxation of the glass in our DFT code, 6 runs (112 atoms): 150 to 847 s each on 16 vCPUs (AMD EPYC, Intel Xeon).", "levels of the glass in our DFT code, once with HSE06 and twice with dielectric-dependent PBE0, 6 runs (112 atoms): 226 to 433 s each on 16 vCPUs (AMD EPYC).", "melt and quench of the film with PET-MAD, 16 runs (138 atoms): 1,962 to 2,757 s each on 4 vCPUs (AMD EPYC).", "relaxation of the sheet on the film with PET-MAD and D3, 16 runs (174 atoms): 314 to 803 s each on 4 vCPUs (AMD EPYC, Intel Xeon).", "r²SCAN+rVV10 relaxation of the stack in our DFT code, 16 runs (174 atoms): 73 to 427 s each on 16 vCPUs (AMD EPYC, Intel Xeon)."]}